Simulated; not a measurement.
{"material": "amorphous Ta₆₁Ti₂₈Hf₁₁ oxide", "nominal_atomic_percent": {"Hf": 3.33, "O": 69.74, "Ta": 18.46, "Ti": 8.47}, "how_its_cells_were_made": "The learned potential PET-MAD-S 1.6 cooled 6 melts of about 98 atoms (starting temperature 3900 to 4500 K) at 85 to 99 K/ps, with its pressure corrected to DFT's, to 45% of their starting temperature, and then to 300 K in a few ps. VASP, in r²SCAN+rVV10 without spin, then relaxed each glass's atoms and volume at 0 K. Springs kept the hot anions from pairing. So fast a quench leaves more disorder than a real glass has, and the composition may really crystallise or unmix.", "cell": "Number 2 of 6. One cell's values scatter about the glass's.", "atoms_in_the_cell": {"Hf": 4, "O": 69, "Ta": 18, "Ti": 8}, "structure": {"method": "A learned potential's quench, last relaxed in r²SCAN+rVV10 by our DFT code.", "cubic_cell_side_angstrom": 10.964, "positions_angstrom": {"Hf": [[7.78, 1.91, 0.63], [4.12, 3.68, 0.89], [3.54, 3.01, 4.39], [6.79, 3.82, 2.84]], "O": [[2.24, 4.04, 1.6], [0.13, 9.51, 7.72], [0.34, 0.84, 6.05], [2.78, 1.41, 5.88], [0.57, 5.41, 3.19], [6.03, 8.45, 7.7], [7.83, 0.16, 7.81], [4.05, 1.7, 0.47], [7.3, 10.23, 3.11], [4.5, 4.34, 9.98], [10.34, 7.65, 2.94], [0.47, 7.04, 8.38], [5.07, 10.9, 2.1], [4.78, 3.4, 2.82], [7.22, 2.33, 9.68], [10.09, 5.52, 6.43], [7.16, 5.72, 2.55], [8.61, 8.52, 7.77], [0.87, 0.94, 9.07], [8.86, 6.74, 9.32], [3.01, 9.47, 2.18], [3.16, 4.96, 3.9], [6.41, 6.1, 9.5], [8.68, 6.36, 4.51], [0.77, 3.31, 7.15], [10.71, 1.64, 3.07], [7.47, 5.8, 6.94], [5.3, 6.28, 4.76], [2.75, 1.18, 3.17], [5.08, 8.83, 0.36], [9.16, 10.11, 5.53], [3.34, 8.06, 9.27], [7.06, 4.0, 4.8], [10.28, 9.63, 10.21], [6.25, 3.52, 0.74], [5.93, 8.13, 2.73], [1.42, 3.06, 4.33], [5.98, 3.88, 8.07], [1.56, 5.83, 5.9], [6.94, 1.74, 2.61], [5.43, 1.41, 7.48], [4.29, 10.19, 4.53], [0.09, 7.96, 5.42], [8.41, 2.96, 7.01], [10.65, 4.49, 1.03], [2.79, 7.26, 3.71], [3.83, 4.12, 6.08], [2.06, 7.27, 0.95], [4.17, 5.73, 1.45], [2.49, 10.21, 10.83], [6.4, 10.84, 5.6], [8.24, 8.58, 1.15], [8.24, 4.48, 10.61], [3.84, 10.16, 7.37], [4.24, 6.24, 7.31], [9.8, 4.11, 4.43], [10.62, 4.54, 9.09], [7.22, 8.31, 5.28], [5.08, 1.75, 4.75], [1.45, 1.3, 0.92], [7.22, 0.05, 0.41], [9.71, 1.47, 0.11], [3.13, 2.63, 8.26], [3.31, 8.1, 5.91], [10.52, 7.2, 0.01], [0.01, 10.15, 1.53], [1.36, 10.13, 4.48], [2.35, 5.07, 8.55], [8.76, 3.29, 2.16]], "Ta": [[10.55, 6.35, 4.58], [1.65, 1.78, 7.54], [4.12, 4.36, 8.01], [10.09, 8.52, 1.35], [6.55, 9.58, 1.48], [9.84, 5.34, 10.52], [3.47, 6.19, 5.41], [10.54, 3.6, 2.77], [3.13, 0.41, 1.41], [1.1, 1.22, 4.27], [0.2, 0.39, 10.83], [0.77, 5.28, 7.62], [10.11, 8.24, 8.92], [3.26, 8.5, 0.12], [2.52, 5.85, 2.24], [8.42, 4.47, 5.97], [6.77, 7.01, 3.92], [10.89, 9.78, 5.92]], "Ti": [[7.53, 9.66, 6.44], [7.18, 1.77, 7.92], [6.47, 4.28, 9.87], [6.03, 0.46, 3.64], [4.17, 8.41, 7.61], [4.63, 0.47, 6.2], [7.25, 7.03, 8.22], [2.98, 9.15, 4.03]]}}, "density": {"method": "The volume that VASP's r²SCAN+rVV10 gave after the learned potential's quench.", "known_error": "It was 4% from the measured density (root mean square) in 45 oxide glasses and dense films.", "g_per_cm3": 6.88}, "thermal_conductivity": {"method": "Calculated by the harmonic theory of Allen and Feldman, in r²SCAN+rVV10 without spin, by our plane-wave PAW DFT code. That relaxed the cell's atoms again at its volume, to 0.003 eV/Å, and found its force constants by perturbation theory, at 500 eV and Γ. They were interpolated to 4×4×4 wavevectors, with the long-ranged forces of the Born charges. A mode's diffusivity sums its couplings to the others by the heat flux, and we gave that sum's delta function a Gaussian's standard deviation of 1.1 meV, which is four spacings of the lower half of the modes. The modes have Bose–Einstein statistics, and the structure is frozen at every temperature. Anharmonicity, the long free paths of sound waves, any electrons' heat and a film's interfaces are left out.", "known_error": "It usually reads low, and it failed its check on films. For about 55 bulk oxide glasses at room temperature, it gave a median 0.8 of the measured value, and 0.65 to 1.1 for eight in ten. About a quarter of those were measured as diffusivities, which we multiplied by our own heat capacities. For 19 oxide and nitride films the median was 0.8 too, but that range was 0.5 to 1.6, and it predicted the changes between one laboratory's films no better than assuming none. In–Zn and In–Ga–Zn oxides read 0.45 to 0.75, and no oxide of Hf or Zr could be checked. Other temperatures are nearly unchecked, and the cold values can be much lower still, as Si₃N₄'s was at 100 K.", "at_300_k_w_per_m_k": 0.721, "along_x_y_and_z_at_300_k_w_per_m_k": [0.658, 0.778, 0.726], "by_temperature_w_per_m_k": {"100 K": 0.35, "150 K": 0.486, "200 K": 0.588, "250 K": 0.664, "300 K": 0.721, "400 K": 0.795, "500 K": 0.839, "600 K": 0.866}}, "dielectric_response": {"method": "Perturbation theory in r²SCAN+rVV10 by our DFT code, on a shifted 2×2×2 mesh, with the ions' part from the harmonic modes at Γ. One soft mode can dominate that part in a cell.", "known_error": "These weren't themselves checked against measurements. In 356 oxide cells both constants were a median 2% above those of a method in VASP, whose static constant erred by about 25% against measured oxides. That one was 1.6 to 1.8 times too high for five of nine films with much La or Zr, and only 0.4 to 0.6 of the four highest measured constants, those of Nb₂O₅, SrTa₂O₆, LaLuO₃ and a bismuth borate.", "electronic_dielectric_constant": 4.46, "static_dielectric_constant": 18.6, "mean_born_charges_e": {"Hf": 5.5, "O": -2.5, "Ta": 6.09, "Ti": 5.07}}, "run_times": ["r²SCAN+rVV10 relaxation, perturbation theory with a field and Allen–Feldman sums in our DFT code (99 atoms): 561 s on 16 vCPUs (AMD EPYC)."]}